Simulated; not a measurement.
{"formula": "Ba2Au3Al4Ge", "space_group": "P-4m2", "property": "electric field gradients and quadrupole couplings", "method": {"name": "r²SCAN", "program": "dft", "known_error": "These runs use's own PAW data, which differ from the ground state's."}, "notes": ["The gradients are for atoms at rest. Vzz is the tensor's principal value of largest size. A coupling is the size of eQVzz/h, for the isotope's tabulated quadrupole moment Q (Stone, IAEA, INDC(NDS)-0833, 2021). A site's number counts its element's sites in the structure's order.", "Spin–orbit coupling is left out, which can move the gradients at and beside Au. In our tests it moved some heavy elements' by next to nothing, and Bi's in Bi₂Se₃ by over half."], "caution": "Some of these results are doubtful; see the notes after them.", "structure": {"cell": {"a": 4.606, "c": 10.66}, "sites": [["Ba", "2g", 0, 0.5, 0.2469], ["Au", "1a", 0, 0, 0], ["Au", "2g", 0, 0.5, 0.6233], ["Al", "1c", 0.5, 0.5, 0.5], ["Al", "1d", 0, 0, 0.5], ["Al", "2g", 0, 0.5, 0.8717], ["Ge", "1b", 0.5, 0.5, 0]], "relaxed_in": "r²SCAN", "starting_structure": "a calculated one from the Alexandria database"}, "values": {"sites": {"Ba": {"Vzz_1e21_V_per_m2": -4.16, "asymmetry": 0.91, "isotope": "137Ba", "quadrupole_coupling_size_MHz": 23.7, "highest_NQR_line_MHz": 13.4}, "Au1": {"Vzz_1e21_V_per_m2": -7.73, "asymmetry": 0.0, "Vzz_axis": "along c", "isotope": "197Au", "quadrupole_coupling_size_MHz": 102, "highest_NQR_line_MHz": 51.1}, "Au2": {"Vzz_1e21_V_per_m2": -2.09, "asymmetry": 0.3, "Vzz_axis": "along c (towards a neighbouring Al)", "isotope": "197Au", "quadrupole_coupling_size_MHz": 27.6, "highest_NQR_line_MHz": 14.0}, "Al1": {"Vzz_1e21_V_per_m2": -0.44, "asymmetry": 0.0, "isotope": "27Al", "quadrupole_coupling_size_MHz": 1.58, "highest_NQR_line_MHz": 0.473}, "Al2": {"Vzz_1e21_V_per_m2": 0.07, "asymmetry": 0.0, "isotope": "27Al", "quadrupole_coupling_size_MHz": 0.255, "highest_NQR_line_MHz": 0.077}, "Al3": {"Vzz_1e21_V_per_m2": 0.69, "asymmetry": 0.32, "isotope": "27Al", "quadrupole_coupling_size_MHz": 2.43, "highest_NQR_line_MHz": 0.715}, "Ge": {"Vzz_1e21_V_per_m2": -12.2, "asymmetry": 0.0, "isotope": "73Ge", "quadrupole_coupling_size_MHz": 57.9, "highest_NQR_line_MHz": 9.65}}}, "ground_state": {"method": "r²SCAN", "program": "dft", "energy_above_hull_meV_per_atom": 54, "magnetic_order": "none"}, "notes_on_the_results": {"notes": ["At Au1, a coarser mesh of k-points changes the gradient by 7%.", "At Au2, a coarser mesh of k-points changes the gradient by 7%.", "By Löwdin's projections in the DFT code, Au1's d orbitals hold 9.61 electrons, and dxy + dx²−y² − (dxz + dyz)/2 − dz² is 0.00, with z along the axis of Vzz; Au2's d orbitals hold 9.56 electrons, and dxy + dx²−y² − (dxz + dyz)/2 − dz² is −0.01, with z along the axis of Vzz. These counts move charge from anions to cations, so they compare only between sites with like neighbours, and to about 0.03 electron. A positive imbalance makes Vzz more positive, but uneven p orbitals, which aren't counted, often outweigh it.", "The gradient at Au1 and Au2 is less sure than the known error says. Those of linear gold(I) were 11 to 38% too small, and those of square-planar gold(III) up to 1.9 mm/s off, most of all where the measured one is near zero.", "At Ba, Al1, Al2, Al3 and Ge, a coarser mesh of k-points may change the gradient by up to a quarter, or by 0.04 × 10²¹ V/m² where it is small.", "Where the asymmetry is near 1, Vzz's sign and axis say little."]}, "run_times": {"this_property": ["r²SCAN single point with electric field gradients (10 atoms, 1,690 k-points): 2.1 min on 4 vCPUs (Intel Xeon).", "r²SCAN single point with electric field gradients on a coarser k-mesh as a check (10 atoms, 784 k-points): 88 s on 4 vCPUs (Intel Xeon).", "r²SCAN single point (10 atoms, 384 k-points): 25 s on 4 vCPUs (AMD EPYC).", "Together these used 16 vCPU-minutes."]}}